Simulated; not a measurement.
{"formula": "SrMg2AuSn", "space_group": "I4mm", "property": "plasma frequency and Fermi velocity", "method": {"name": "r²SCAN", "program": "The DFT code and BoltzTraP2 26.3.1", "known_error": "In our tests on 28 metals, its plasma frequencies missed the measured ones by 13% in the median and were mostly too high, most of all in the magnets Fe and FeSn, at 1.7 and 2.6 times the measured."}, "notes": ["BoltzTraP2 interpolated the bands from 387 irreducible k-points. The sums over the Fermi surface are at 300 K, without spin–orbit coupling. The plasma frequency is Drude's, unscreened. All electrons are taken to have one mean free path λ, which isn't calculated. Correlations that make electrons heavier are left out."], "structure": {"cell": {"a": 4.602, "c": 12.138}, "sites": [["Sr", "2a", 0, 0, 0], ["Mg", "4b", 0, 0.5, 0.2479], ["Au", "2a", 0, 0, 0.622], ["Sn", "2a", 0, 0, 0.3948]], "relaxed_in": "r²SCAN", "starting_structure": "a calculated one from the Open Quantum Materials Database"}, "values": {"plasma_frequency_eV": 4.65, "rms_fermi_velocity_1e5_m_per_s": 7.23, "resistivity_times_mean_free_path_1e-16_ohm_m2": 17.5, "lowest_plasma_frequency_eV": 3.91, "highest_plasma_frequency_eV": 5.84, "resistivity_times_mean_free_path_along_best_axis_1e-16_ohm_m2": 13.0, "resistivity_times_mean_free_path_along_worst_axis_1e-16_ohm_m2": 21.2}, "ground_state": {"method": "r²SCAN", "program": "dft", "energy_above_hull_meV_per_atom": 47, "magnetic_order": "none"}, "notes_on_the_results": {"notes": ["The plasma frequency is 3.91 eV in the ab plane and 5.84 along c, with a root mean square of 4.65. On their own k-mesh, these sums have 0.41 states per eV and atom at the Fermi level.", "The resistivity times λ is 21.2 × 10⁻¹⁶ Ω m² in the ab plane and 13.0 along c, with a harmonic mean of 17.5."]}, "run_times": {"this_property": ["r²SCAN single point with band energies, 4 runs (5 atoms, 400 k-points): from 17 s (bands at 65 k-points) to 32 s (bands at 320 k-points) on 4 vCPUs (AMD EPYC), summing to 1.7 min.", "r²SCAN single point with band energies (5 atoms, 400 k-points, bands at 387 k-points): 10 s on 16 vCPUs (AMD EPYC).", "BoltzTraP2, band interpolation and Boltzmann transport, 3 runs (5 atoms, 4 bands): from 7 s (387 irreducible k-points) to 10 s (153 irreducible k-points) on 4 vCPUs (Intel Xeon), summing to 27 s.", "Together these used 11 vCPU-minutes."]}}